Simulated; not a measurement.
{"formula": "LiSb3O4Br2", "space_group": "Amm2", "property": "effective masses", "method": {"name": "r²SCAN without spin–orbit coupling or phonons, as the bare bands' conductivity masses, averaged over each edge's carriers at 300 K", "program": "The DFT code and BoltzTraP2 26.3.1", "known_error": "In our tests against HSE06 with spin–orbit coupling, r²SCAN's mean masses were 8% off for the electrons of 12 semiconductors and 13% off for the holes of nine, which were mostly too light."}, "notes": ["A carrier's mass is the harmonic mean over directions.", "The distance to the next band is the least at one k-point, among the states within 0.1 eV of the edge.", "Spin–orbit coupling on its heavy atoms can change the masses markedly.", "Coordinates of k are in the reciprocal axes of the conventional cell.", "The remaining notes are on the crystal's structure and ground state.", "The gap in r²SCAN is typically 20 to 30% too narrow, by our tests."], "structure": {"cell": {"a": 5.343, "b": 5.354, "c": 12.328}, "sites": [["Li", "2a", 0, 0, 0], ["Sb", "2a", 0, 0, 0.3489], ["Sb", "2b", 0.5, 0, 0.5257], ["Sb", "2b", 0.5, 0, 0.8504], ["O", "8f", 0.2562, 0.243, 0.4358], ["Br", "2a", 0, 0, 0.6922], ["Br", "2b", 0.5, 0, 0.1808]], "relaxed_in": "r²SCAN", "starting_structure": "a calculated one, made by putting other elements into a structure from the Materials Project or the Crystallography Open Database and relaxing it with the learned potential PET-OMat"}, "values": {"electron_mass_mₑ": 0.57, "electron_masses_by_direction_mₑ": {"along b": 0.39, "along a": 0.52, "along c": 1.3}, "electron_density_of_states_mass_mₑ": 0.63, "effective_density_of_conduction_states_at_300_K_per_cm3": 1.3e+19, "conduction_bottom_at": "zone-boundary point k = (0, 0, 1)", "distance_to_the_next_conduction_band_eV": 0.37, "hole_mass_mₑ": 1.0, "hole_masses_by_direction_mₑ": {"along b": 0.64, "along a": 1.0, "along c": 3.0}, "hole_density_of_states_mass_mₑ": 1.9, "effective_density_of_valence_states_at_300_K_per_cm3": 6.5e+19, "valence_top_at": "near k = (0.5, 0.59, 0)", "distance_to_the_next_valence_band_eV": 0.57}, "ground_state": {"method": "r²SCAN", "program": "dft", "energy_above_hull_meV_per_atom": 20, "magnetic_order": "none"}, "run_times": {"this_property": ["r²SCAN single point with band energies, 3 runs (10 atoms, 75 k-points): from 6 s (bands at 1 k-point) to 25 s (bands at 62 k-points) on 4 vCPUs, summing to 44 s.", "r²SCAN single point with band energies, 4 runs (10 atoms, 75 k-points): from 8 s (bands at 282 k-points) to 20 s (bands at 320 k-points) on 16 vCPUs, summing to 49 s.", "BoltzTraP2, band interpolation and Boltzmann transport (10 atoms, 3 bands, 641 irreducible k-points): 16 s on 4 vCPUs (Intel Xeon).", "Together these used 17 vCPU-minutes."]}}